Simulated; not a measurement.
{"material": "amorphous SiO₂/largely crystalline HfO₂ with an oxide layer of 75% P and 25% Pa", "family": "dipole layers between amorphous silica and largely crystalline hafnia", "design": {"dopant": "P", "codopant": "Pa", "share": 25}, "added_cations_1e14_per_cm2": {"P": 5.44, "Pa": 1.81}, "method": "Learned potentials made this structure. NEP89 quenched the two films, and PET-MAD relaxed them, and then, with every mass set to 25 u, melted the middle of the stack at 5000 K, held it at 3200 K for 4.5 ps, cooled it to 1400 K in 9 ps and then to 100 K, and relaxed it. r²SCAN at 500 eV (PAW, Γ point, dipole correction) then relaxed it for up to 12 steps, towards 0.12 eV/Å. Atoms tagged 0 stayed where the potentials put them, and those tagged 2 moved as one body. The undoped stacks' and crystalline oxides' values were calculated beforehand in the DFT code, with the same PAW files. A threshold shift is the vacuum step of a blank, which is the same stack with a layer of HfO₂, less this stack's. In trials with P alone, no chain of bonds joined the silica to the hafnia in 3 of 16 cells. The shift of such a cell is that of two separate faces with the oxide between them, and not of a bonded gate stack.", "check_against_measurements": "This method missed its check: for six elements, differences between mean shifts were 0.32 V off, where 0.25 was allowed and predicting no change gives 0.44. That supports a large change's direction, and not its size. The other quantities are unchecked. No measured shift was compared for P. No measured shift was compared for Pa.", "limits": "There is no silicon channel, gate metal or fixed charge, and the layer was put at the interface by hand. The potentials have no explicit long-range electrostatics. PET-MAD's energies favour large dipoles more than r²SCAN's do, so it probably exaggerates differences between layers. The slab's free faces can set its gap. The melt's height is fixed by an assumed volume for each oxide, which the added thickness mostly repeats.", "note": "This is one small glass. Its step scatters from glass to glass by 0.6 to 1.2 V, depending on the layer, so only the mean of many is a prediction. A state's shares are as the DFT code divides it among the atoms, and another division would give other shares.", "zero_of_the_shifts": "The blank only adds HfO₂ to HfO₂, which should shift nothing, yet its vacuum step lies 0.26 ± 0.05 V from that of the stack with no layer, for an unknown cause. So the zero of these shifts is unsure by about that much, and those from the blank were mostly more negative than the measured ones.", "threshold_shift_of_all_cells_V": {"mean": -0.594, "standard_error": 0.094, "cells": 126, "mean_from_the_stack_with_no_layer": -0.326}, "r2SCAN": {"vacuum_step_hafnia_less_silica_eV": -0.008, "slab_gap_eV": 2.616, "highest_filled_state_shares": {"O": 0.94, "Si": 0.0, "Hf": 0.01, "P": 0.05, "Pa": 0.0}, "lowest_empty_state_shares": {"O": 0.1, "Si": 0.0, "Hf": 0.01, "P": 0.0, "Pa": 0.88}, "threshold_shift_V": -1.617, "largest_force_left_eV_per_angstrom": 0.052, "dopants": {"P": {"effective_coordination_number": 3.9, "oxygen_bond_angstrom": 1.539, "share_of_its_oxygens_on_Si": 0.17, "share_of_its_oxygens_on_Hf": 0.62}, "Pa": {"effective_coordination_number": 4.59, "oxygen_bond_angstrom": 2.12, "share_of_its_oxygens_on_Si": 0.0, "share_of_its_oxygens_on_Hf": 0.7}}, "Si_O_Si_bridges": 46, "oxygens_on_one_Si": 4, "O_O_bonds": 0}, "structure_from_the_learned_potentials": {"cell_angstrom": [10.5, 10.5, 30.0], "elements": "O Si O O O O O O O O O O O Si Si Si O O Si Si O O O O Si Si O Si Si O Si O Si O O O O Si O Si Si O O O Si O O O O O Si O O O O O O O Si O Si O Si O O Si Si Si Si O O O O Hf O O O Hf O O O Hf O O Hf O O Hf Hf O O Hf O O O O Hf O O O O Hf Hf O Hf O Hf Hf O Hf O O O Hf O O Hf O O Hf O O O Hf Hf O Hf O O O O Hf Hf O O Hf O O O O O Hf O O P O O O O O P O P O O P O O O O O P P O O O O O O Pa O Pa", "tags": "1001100011101111001100100000111001101100011111010110100111100001110011001211212221112211222111111221212222212112122211212211211122122112211122211111111111111111111111111111", "positions_angstrom": [[7.905, 9.18, 12.024], [8.002, 7.991, 5.958], [7.133, 3.147, 7.329], [7.8, 6.708, 9.46], [0.727, 5.784, 10.336], [8.863, 3.274, 5.422], [6.727, 7.056, 5.572], [1.797, 2.548, 8.408], [9.962, 7.496, 11.982], [6.555, 5.756, 12.738], [2.941, 7.103, 10.691], [3.029, 1.208, 6.494], [10.205, 10.2, 11.902], [6.382, 9.516, 11.702], [9.148, 3.61, 12.75], [3.06, 6.098, 11.991], [7.755, 9.486, 5.297], [6.931, 1.698, 5.072], [6.526, 4.475, 11.619], [2.717, 0.498, 10.472], [6.109, 5.636, 7.704], [7.339, 0.576, 7.433], [10.276, 1.926, 10.335], [2.779, 5.827, 8.31], [5.842, 5.8, 6.117], [6.678, 1.872, 8.2], [9.803, 2.257, 7.877], [6.895, 0.259, 5.874], [4.616, 9.004, 9.432], [1.688, 6.23, 12.788], [0.321, 6.128, 11.927], [10.271, 7.116, 8.089], [10.006, 3.238, 6.559], [4.025, 1.508, 10.462], [5.573, 3.18, 11.873], [5.298, 10.439, 5.876], [5.962, 5.189, 10.285], [5.53, 1.771, 11.034], [10.113, 4.796, 7.004], [2.876, 5.554, 6.71], [8.895, 7.682, 8.748], [6.691, 1.921, 9.838], [8.022, 3.87, 11.594], [6.023, 9.488, 10.123], [9.388, 8.9, 11.44], [10.046, 2.25, 12.768], [8.03, 8.326, 7.543], [3.042, 4.779, 10.967], [1.516, 6.285, 6.125], [5.65, 8.206, 12.479], [0.236, 1.21, 11.736], [4.183, 9.732, 8.042], [5.946, 0.543, 12.082], [0.881, 2.665, 5.91], [4.234, 6.1, 5.987], [9.334, 8.809, 9.82], [4.219, 6.296, 13.088], [3.447, 9.535, 10.463], [2.312, 5.813, 9.854], [3.01, 3.944, 6.517], [10.464, 6.344, 6.666], [6.355, 4.455, 5.302], [4.367, 0.51, 7.08], [10.056, 4.911, 12.63], [1.508, 0.39, 9.31], [6.238, 6.311, 9.151], [2.219, 2.569, 6.828], [7.271, 3.165, 5.716], [0.514, 1.715, 8.929], [5.073, 7.458, 9.16], [9.401, 7.14, 5.66], [5.075, 1.674, 7.982], [7.143, 5.502, 20.708], [9.256, 10.1, 24.5], [6.072, 8.935, 19.335], [0.526, 10.468, 20.448], [5.755, 8.636, 23.106], [9.002, 5.149, 17.462], [2.256, 0.859, 22.92], [2.256, 3.385, 23.108], [7.506, 0.894, 24.875], [8.83, 4.495, 20.931], [8.087, 0.242, 20.45], [7.469, 2.857, 21.327], [7.505, 7.518, 23.396], [4.004, 6.144, 24.867], [3.968, 8.732, 17.444], [8.071, 10.057, 16.267], [2.256, 10.102, 24.501], [4.007, 8.952, 24.927], [9.254, 0.854, 22.917], [5.897, 9.916, 21.097], [5.598, 1.078, 19.878], [8.509, 3.258, 16.591], [0.366, 7.776, 21.302], [3.949, 10.016, 21.341], [7.417, 7.196, 19.64], [4.006, 0.894, 24.871], [2.256, 8.635, 23.109], [9.136, 5.926, 19.385], [5.756, 6.111, 22.914], [2.117, 4.074, 20.933], [4.005, 2.269, 23.4], [9.256, 3.38, 23.111], [5.756, 4.853, 24.496], [7.503, 3.704, 24.926], [4.004, 7.52, 23.398], [5.424, 7.212, 16.974], [7.505, 8.952, 24.923], [5.614, 3.084, 20.514], [1.007, 2.395, 21.228], [0.507, 3.701, 24.926], [4.158, 7.343, 21.225], [5.757, 10.103, 24.5], [9.257, 8.631, 23.108], [0.503, 6.142, 24.876], [9.475, 9.387, 21.07], [8.006, 1.256, 15.106], [9.259, 6.104, 22.915], [2.417, 0.666, 20.76], [2.25, 6.108, 22.917], [4.006, 3.703, 24.926], [9.18, 8.328, 19.44], [0.482, 6.963, 19.494], [0.505, 7.514, 23.401], [3.745, 2.382, 21.252], [5.34, 10.445, 18.055], [0.567, 2.069, 18.023], [0.506, 8.951, 24.928], [7.505, 6.145, 24.867], [7.466, 8.305, 21.404], [2.255, 4.852, 24.499], [7.504, 2.267, 23.401], [2.476, 6.05, 19.821], [7.182, 6.483, 17.664], [0.506, 2.266, 23.4], [5.756, 3.386, 23.106], [0.375, 5.004, 20.818], [1.818, 9.901, 16.677], [8.831, 3.443, 19.186], [5.758, 0.86, 22.919], [9.256, 4.851, 24.5], [0.503, 0.892, 24.872], [6.32, 9.142, 16.648], [2.522, 9.361, 17.836], [5.865, 7.144, 14.774], [10.178, 6.978, 17.396], [7.189, 0.819, 17.708], [1.784, 8.334, 18.717], [4.241, 4.817, 20.776], [9.993, 7.21, 15.824], [4.542, 5.464, 16.482], [1.4, 3.318, 17.772], [2.259, 3.26, 16.509], [6.273, 3.115, 15.449], [3.981, 6.269, 20.187], [8.982, 8.399, 15.63], [9.537, 10.388, 17.538], [9.13, 5.894, 15.596], [0.493, 4.561, 17.759], [4.536, 1.454, 16.958], [5.636, 6.881, 13.332], [7.744, 2.752, 15.357], [3.104, 10.487, 18.844], [4.898, 6.527, 18.989], [1.861, 1.031, 11.772], [0.718, 7.334, 15.041], [2.445, 3.438, 18.949], [8.3, 3.542, 14.129], [4.511, 3.449, 16.9], [5.689, 3.587, 18.646], [9.085, 1.359, 18.844]]}, "structure_after_r2SCAN": {"cell_angstrom": [10.5, 10.5, 30.0], "elements": "O Si O O O O O O O O O O O Si Si Si O O Si Si O O O O Si Si O Si Si O Si O Si O O O O Si O Si Si O O O Si O O O O O Si O O O O O O O Si O Si O Si O O Si Si Si Si O O O O Hf O O O Hf O O O Hf O O Hf O O Hf Hf O O Hf O O O O Hf O O O O Hf Hf O Hf O Hf Hf O Hf O O O Hf O O Hf O O Hf O O O Hf Hf O Hf O O O O Hf Hf O O Hf O O O O O Hf O O P O O O O O P O P O O P O O O O O P P O O O O O O Pa O Pa", "tags": "1001100011101111001100100000111001101100011111010110100111100001110011001211212221112211222111111221212222212112122211212211211122122112211122211111111111111111111111111111", "positions_angstrom": [[7.904, 9.183, 11.99], [8.002, 7.991, 5.958], [7.133, 3.147, 7.329], [7.797, 6.712, 9.457], [0.745, 5.823, 10.326], [8.863, 3.274, 5.422], [6.727, 7.056, 5.572], [1.797, 2.548, 8.408], [9.974, 7.518, 11.943], [6.603, 5.788, 12.666], [2.979, 7.104, 10.68], [3.029, 1.208, 6.494], [10.202, 10.224, 11.88], [6.388, 9.527, 11.658], [9.141, 3.653, 12.663], [3.083, 6.093, 11.979], [7.755, 9.486, 5.297], [6.931, 1.698, 5.072], [6.56, 4.492, 11.572], [2.722, 0.515, 10.484], [6.109, 5.636, 7.704], [7.339, 0.576, 7.433], [10.282, 1.94, 10.331], [2.779, 5.827, 8.31], [5.842, 5.8, 6.117], [6.678, 1.872, 8.2], [9.803, 2.257, 7.877], [6.895, 0.259, 5.874], [4.62, 9.021, 9.436], [1.72, 6.246, 12.779], [0.344, 6.162, 11.93], [10.271, 7.116, 8.089], [10.006, 3.238, 6.559], [4.034, 1.523, 10.472], [5.622, 3.194, 11.87], [5.298, 10.439, 5.876], [5.937, 5.189, 10.256], [5.543, 1.782, 11.038], [10.113, 4.796, 7.004], [2.876, 5.554, 6.71], [8.895, 7.682, 8.748], [6.694, 1.924, 9.83], [8.066, 3.921, 11.452], [6.034, 9.536, 10.077], [9.395, 8.92, 11.421], [10.018, 2.281, 12.746], [8.03, 8.326, 7.543], [3.042, 4.776, 10.953], [1.516, 6.285, 6.125], [5.631, 8.192, 12.351], [0.233, 1.232, 11.745], [4.183, 9.732, 8.042], [5.954, 0.544, 12.069], [0.881, 2.665, 5.91], [4.234, 6.1, 5.987], [9.332, 8.828, 9.798], [4.266, 6.264, 13.046], [3.454, 9.552, 10.467], [2.323, 5.821, 9.853], [3.01, 3.944, 6.517], [10.464, 6.344, 6.666], [6.355, 4.455, 5.302], [4.367, 0.51, 7.08], [10.084, 4.926, 12.589], [1.515, 0.4, 9.312], [6.234, 6.322, 9.147], [2.219, 2.569, 6.828], [7.271, 3.165, 5.716], [0.517, 1.716, 8.933], [5.087, 7.479, 9.154], [9.401, 7.14, 5.66], [5.075, 1.674, 7.982], [7.061, 5.727, 20.573], [9.133, 10.257, 24.308], [5.918, 9.077, 19.157], [0.369, 10.662, 20.23], [5.633, 8.793, 22.915], [8.854, 5.288, 17.326], [2.133, 1.016, 22.728], [2.134, 3.542, 22.916], [7.384, 1.05, 24.684], [8.711, 4.664, 20.751], [8.03, 0.431, 20.208], [7.348, 3.026, 21.114], [7.382, 7.675, 23.204], [3.882, 6.301, 24.676], [3.835, 8.903, 17.256], [7.946, 10.208, 16.099], [2.134, 10.258, 24.309], [3.884, 9.109, 24.736], [9.131, 1.011, 22.725], [5.703, 10.034, 20.933], [5.485, 1.21, 19.711], [8.388, 3.36, 16.425], [0.249, 7.956, 21.104], [3.783, 10.18, 21.154], [7.338, 7.388, 19.475], [3.884, 1.051, 24.679], [2.134, 8.791, 22.917], [9.032, 6.102, 19.217], [5.634, 6.267, 22.723], [2.0, 4.259, 20.777], [3.883, 2.426, 23.209], [9.133, 3.536, 22.92], [5.634, 5.01, 24.305], [7.38, 3.861, 24.734], [3.882, 7.677, 23.206], [5.301, 7.373, 16.863], [7.382, 9.109, 24.731], [5.478, 3.208, 20.325], [0.886, 2.565, 21.034], [0.385, 3.858, 24.734], [4.068, 7.53, 21.038], [5.634, 10.26, 24.308], [9.135, 8.788, 22.916], [0.381, 6.299, 24.684], [9.35, 9.558, 20.9], [7.82, 1.383, 14.91], [9.137, 6.26, 22.724], [2.255, 0.841, 20.565], [2.128, 6.265, 22.726], [3.884, 3.86, 24.734], [9.069, 8.513, 19.246], [0.368, 7.148, 19.292], [0.383, 7.671, 23.21], [3.61, 2.544, 21.057], [5.224, 10.617, 17.881], [0.443, 2.284, 17.86], [0.384, 9.108, 24.736], [7.383, 6.302, 24.676], [7.357, 8.511, 21.223], [2.133, 5.009, 24.308], [7.382, 2.423, 23.21], [2.346, 6.246, 19.672], [7.059, 6.631, 17.528], [0.384, 2.423, 23.208], [5.633, 3.543, 22.914], [0.253, 5.154, 20.65], [1.724, 10.092, 16.456], [8.695, 3.654, 18.961], [5.636, 1.017, 22.727], [9.134, 5.008, 24.308], [0.381, 1.048, 24.68], [6.194, 9.293, 16.494], [2.396, 9.549, 17.629], [5.907, 7.233, 14.671], [10.02, 7.132, 17.184], [7.082, 0.969, 17.544], [1.638, 8.528, 18.498], [4.117, 4.997, 20.621], [9.79, 7.328, 15.621], [4.44, 5.631, 16.294], [1.276, 3.531, 17.619], [2.121, 3.485, 16.344], [6.153, 3.294, 15.264], [3.855, 6.437, 20.024], [8.796, 8.532, 15.433], [9.43, 10.615, 17.303], [8.938, 6.004, 15.426], [0.377, 4.776, 17.622], [4.42, 1.646, 16.794], [5.67, 6.901, 13.254], [7.61, 2.882, 15.194], [2.966, 10.667, 18.65], [4.736, 6.679, 18.803], [1.858, 1.064, 11.766], [0.481, 7.436, 14.782], [2.34, 3.636, 18.771], [8.197, 3.648, 13.968], [4.367, 3.626, 16.687], [5.49, 3.753, 18.474], [8.965, 1.544, 18.657]]}, "run_times": ["melt and quench of 2 cells with the learned potential PET-MAD, 64 runs (172 atoms): 2,131 to 17,304 s each on 4 vCPUs (AMD EPYC, Intel Xeon).", "r²SCAN relaxation, 128 runs (172 atoms): 285 to 2,963 s each on 16 vCPUs (AMD EPYC, Intel Xeon).", "HSE06 single point, 4 runs (172 atoms): 396 to 627 s each on 16 vCPUs (AMD EPYC)."]}